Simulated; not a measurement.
{"formula": "MnTe", "space_group": "Pnma", "property": "magnetic ordering temperature, exchange couplings and magnons", "method": {"name": "r²SCAN linear response, with a classical Monte Carlo", "program": "The DFT code and UppASD 6.0.2", "known_error": "On insulators it came within a fifth of the measured ordering temperature for 10 of 16 in our first test, but within a quarter for only 3 of 11 in a second, where it gave 0.5 to 5 times the measured one."}, "notes": ["The spins are turned slightly, with all the electrons free to relax, and the energy is mapped on E = −Σ J e·e over pairs of unit vectors, so a positive J favours parallel spins.", "The magnons are from linear spin-wave theory without anisotropy.", "The response is on a k-mesh of 105 points, with 92 empty bands and a smearing of 0.05 eV.", "The Curie–Weiss temperature is much rougher than an ordering temperature, and can have the wrong sign where couplings compete.", "A coupling's neighbours are the number of such pairs that an atom of its first site has, on average.", "With the same couplings, quantum spins S would have mean-field and Curie–Weiss temperatures (S + 1)/S times as large as these classical ones.", "For Cr, Mn, Fe and Ni, r²SCAN's couplings are about 1.1 to 1.7 times too strong (judging by Alaei et al., arXiv:2504.15764). Classical spins order too low, which partly hides that in the temperature.", "The values leave out spin–orbit coupling.", "The remaining notes are on the crystal's structure and ground state.", "Without a U, the gap in r²SCAN+rVV10 of a compound with moments on an open d shell can be several times too narrow.", "With spin–orbit coupling a gap in r²SCAN+rVV10 is usually too narrow, so it needn't be nearer the real one than the gap without.", "r²SCAN+rVV10 can choose the wrong magnetic order, or give one to a crystal that really has none."], "caution": "Some of these results are doubtful; see the notes after them.", "structure": {"cell": {"a": 7.043, "b": 4.513, "c": 7.493}, "sites": [["Mn", "4c", 0.1231, 0.25, 0.0955], ["Te", "4c", 0.2387, 0.25, 0.4426]], "relaxed_in": "r²SCAN+rVV10", "starting_structure": "a calculated one from the Materials Project"}, "values": {"neel_temperature_K": 223, "mean_field_temperature_K": 563, "curie_weiss_temperature_K": -1020, "model_keeps_the_order": true, "magnon_bandwidth_meV": 63, "fastest_magnon_speed_km_per_s": 19, "slowest_magnon_speed_km_per_s": 12, "mean_spins_with_what_they_induce_μB": {"Mn": 4.75}, "chief_couplings": [{"pair": "Mn–Mn", "distance_Å": 3.19, "neighbours": 2, "spins": "opposed", "J_meV": -75.5}, {"pair": "Mn–Mn", "distance_Å": 4.21, "neighbours": 2, "spins": "parallel", "J_meV": -14.3}, {"pair": "Mn–Mn", "distance_Å": 4.51, "neighbours": 2, "spins": "parallel", "J_meV": -14.6}, {"pair": "Mn–Mn", "distance_Å": 4.72, "neighbours": 4, "spins": "opposed", "J_meV": -12.3}, {"pair": "Mn–Mn", "distance_Å": 5.94, "neighbours": 2, "spins": "opposed", "J_meV": -1.7}]}, "measured": ["Measured on MnTe (P63/mmc): Curie-Weiss temperature -585 K (from the magnetic susceptibility).", "Measured on MnTe (phase not stated): Curie-Weiss temperature -690 K (hexagonal layered magnetic-ion lattice).", "Measured on MnTe (phase not stated): Curie-Weiss temperature -690 K (hexagonal layer magnetic ion lattice).", "Measured on MnTe (P63/mmc): Néel temperature 307 K (thermopower in magnetic field).", "Measured on MnTe (phase not stated): Néel temperature 307 K (hexagonal layered magnetic-ion lattice).", "Measured on MnTe (phase not stated): Néel temperature 307 K (hexagonal layer magnetic ion lattice)."], "ground_state": {"method": "r²SCAN+rVV10", "program": "dft", "energy_above_hull_meV_per_atom": 45, "magnetic_order": "antiferromagnetic"}, "notes_on_the_results": {"notes": ["In this calculation it is an insulator.", "All of one atom's couplings add up to: Mn +146 meV. In such a sum each counts as positive where it favours this order. The model fades them out between 7 and 14 Å, and each sum is of the faded ones, though the chief couplings are given whole. In the model, parallel spins lie 205 meV per spin above this order, with the structure held.", "In the model this order is stable against every small turn, so no spiral, canting or other order lies lower.", "Couplings that oppose this order cancel 30% of those that favour it. The Monte Carlo's figure is sensitive to errors in that share.", "The remaining notes are on the crystal's structure and ground state.", "The crystal's relaxation moved far from the starting structure.", "The crystal's relaxation began in space group P2_1/m with 8 atoms in the primitive cell, and ended within 0.03 Å of the higher symmetry of space group Pnma.", "The crystal lies 45 meV per atom above another structure of this formula, one from our own calculations in space group P4/nmm.", "Another structure of this formula, a measured one (COD 1537607) in space group P6_3/mmc, lies 33 meV per atom below the crystal."]}, "run_times": {"this_property": ["r²SCAN single point (8 atoms, 60 k-points, spin-polarised, light settings): 31 s on 4 vCPUs (Intel Xeon).", "r²SCAN single point with exchange couplings (8 atoms, 105 k-points, spin-polarised): 7.1 min on 16 vCPUs (Intel Xeon).", "UppASD, classical Heisenberg Monte Carlo temperature scan with the model's ground state and spin waves (4 spins and 380 couplings per cell, supercells of some thousands of spins): 15 s on 16 vCPUs (Intel Xeon).", "Together these used 2.0 vCPU-hours."]}}